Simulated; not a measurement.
{"step": "C2H5* → C2H4* + H*", "face": "γ-TiAl(110)", "about": "Part of a network of reactions for the thermal atomic layer deposition of TiAl on itself. The slab was cut from the crystal at rev-vdW-DF2's lattice (a = 2.808, c = 4.064 Å), and is 8.4 Å thick, with its lowest 57% of atoms held and Al outermost. Its indices are those of the usual four-atom cell, whose a is √2 times that one. In rev-vdW-DF2 it had the lowest surface energy, by only 1 to 3%, of 8 endings of 5 low-index faces that aren't polar, each in its smallest cell, at chemical potentials midway between those of the film's equilibria with its two neighbouring solids. In rev-vdW-DF2's tests of this slab with Cl, CO and an adatom, a finer k-mesh than the energies' moved an energy of adsorption by up to 0.02 eV (1.3%), a wider cell (where the site was the same) by 0.02 eV (1.4%), and more held layers by 0.09 eV (6.0%), where the percentages are of those energies' mean size. The film is taken to be this form of the crystal, though it may grow in another, or be amorphous. The clean slab has no moment in rev-vdW-DF2, but r²SCAN+rVV10 has a magnetic state that is 5 meV an atom lower, which isn't used.", "method": "Plane-wave PAW DFT in our DFT code. rev-vdW-DF2 made the structures and vibrations, from starts that learned potentials proposed, and r²SCAN+rVV10, optB88-vdW and RPBE are single points on those structures. optB88-vdW is close kin to rev-vdW-DF2, so their agreement shows little, and RPBE has no dispersion, so it binds large fragments too weakly. A star marks what is adsorbed. Each fragment is alone in its cell on a clean face, where a film that grows is crowded and rough. Energies are electronic, with no zero-point energy unless they say so. The slab is Al48Ti36, with its lowest 48 atoms held, in a cell of 1.37 nm² by 25 Å, with a dipole correction. Its k-mesh is 2×2 shifted for structures and 3×3 for energies, which are extrapolated from a Gaussian smearing of 0.2 eV. Each energy had a search for lower electronic states. rev-vdW-DF2's also tested for a magnet, and the other methods have spin only where it found one. Wavenumbers are with the slab held still, so by the reduced mass the stretch of a bond to one of its atoms is too low, by up to about half where that atom is much the lighter. Reactants and products are each at their lowest found, and apart, from runs that aren't among those timed here. Atoms count as bonded within 1.22 times the sum of their covalent radii plus 0.1 Å, and hollows of different stacking aren't told apart.", "search": "The learned potential PET-MAD began 18 scans and 40 guesses with the bonds half made, and refined the lowest, which it also tried at 24 other places. Another learned potential climbed from 32 copies of the lowest tops. DFT tried 2 of the lowest paths, and a lower one may exist. Moves between sites and conformers are taken to be faster than the step. One calculator jumped between all these structures, which is the likely cause of any warning on its trajectory's energy.", "known_errors": ["Against 15 barriers of small molecules on Ru, Rh, Ir and NiAl, derived from measurements (three are those of functionals that match molecular beams, one of them RPBE), the mean absolute error was 0.41 eV (46% of the mean size) in rev-vdW-DF2, 0.50 (55%) in r²SCAN+rVV10, 0.35 (39%) in optB88-vdW and 0.16 (18%) in RPBE. On average rev-vdW-DF2 put the 7 from the gas 0.56 eV (77%) too low, the 5 splittings on the surface 0.29 eV (31%) too low and the 3 recombinations 0.28 eV (22%) too high. In rev-vdW-DF2, 29 differences between them of over 0.2 eV (0.87 on average) were 58% off, and 86% had the right sign. So rev-vdW-DF2 missed our pass mark (0.2 eV and 25%, with differences under 50% off and 85% right in sign). RPBE met it. Trends between faces are barely tested. No measured case had a halogen, a precursor or a large ligand, or was on Mo or a silicide.", "A random 162 steps were searched again on PET-MAD alone, about three times as hard and from another seed. In rev-vdW-DF2 its top was over 0.1 eV lower (about 14% of a typical barrier) in 24, and that much higher in 11. Only 10 of the lower ones were converged saddles that lead to the products, and those were at most 0.5 eV lower.", "As a test of the program alone, VASP made r²SCAN+rVV10 single points on the same structures for 1099 steps of smaller fragments without spin. Its barriers differed from our DFT code's by a mean 0.004 eV (0.6% of their mean size), and by at most 0.03."], "outcome": "The top is a saddle that was converged on DFT's forces, with a negative curvature along its mode. DFT relaxations from its two sides gave the structures before and after it. Those could stop at 0.05 eV/Å, so either may be a shelf and no true minimum.", "top_above_the_reactants_eV": {"rev-vdW-DF2": 0.95, "r²SCAN+rVV10": 0.97, "optB88-vdW": 1.0, "RPBE": 1.17, "range": "0.22 eV, 22% of their mean size (0.05 eV without RPBE)"}, "reaction_energy_eV": {"rev-vdW-DF2": 0.22, "r²SCAN+rVV10": 0.14, "optB88-vdW": 0.35, "RPBE": 0.82, "range": "0.68 eV, 178% of their mean size (0.21 eV without RPBE)", "signs": "agree"}, "rates": {"about": "By transition-state theory, at kT/h over the highest in free energy of the top and the two sides, with no tunnelling, diffusion or count of equivalent paths. Where two fragments meet, a constant is per site, and is to be multiplied by both coverages. The adsorbate's atoms vibrate harmonically on a rigid slab, with imaginary modes and those under 50 cm⁻¹ raised to that, which understates the entropy of what is loosely bound.", "°C": [200, 300, 400], "forward": {"rev-vdW-DF2_zero_point_change_to_the_top_eV": -0.15, "rev-vdW-DF2_prefactor_over_the_top_at_300_°C_per_s": "1.1e+12", "log10_rate_constant_per_s": {"rev-vdW-DF2": [3.5, 5.0, 6.1], "r²SCAN+rVV10": [3.3, 4.9, 6.0], "optB88-vdW": [2.9, 4.6, 5.7], "RPBE": [1.2, 3.1, 4.5], "range": [2.3, 1.9, 1.6], "range_without_RPBE": [0.6, 0.4, 0.4]}}, "backward": {"rev-vdW-DF2_zero_point_change_to_the_top_eV": 0.01, "rev-vdW-DF2_prefactor_over_the_top_at_300_°C_per_s": "5.4e+13", "log10_rate_constant_per_s": {"rev-vdW-DF2": [5.8, 7.3, 8.3], "r²SCAN+rVV10": [4.7, 6.4, 7.5], "optB88-vdW": [6.6, 7.9, 8.9], "RPBE": [9.8, 10.6, 11.1], "range": [5.1, 4.2, 3.6], "range_without_RPBE": [1.9, 1.5, 1.4]}}}, "in_rev-vdW-DF2": {"apart": {"C2H5*": "C to 1 Al", "C2H4*": "C to 1 Al and 1 Ti; C to 1 Al and 2 Ti; H to 1 Ti", "H*": "H to 1 Al and 2 Ti"}, "along_the_path": {"before": {"eV_against_the_top_on_the_structures_mesh": -0.96, "parting_C4–H6_Å": 1.1, "bonded": "C to 1 Al"}, "top": {"eV_against_the_top_on_the_structures_mesh": 0.0, "parting_C4–H6_Å": 1.5, "bonded": "C to 1 Al (×2); H to 1 Al"}, "after": {"eV_against_the_top_on_the_structures_mesh": -0.75, "parting_C4–H6_Å": 2.79, "bonded": "H to 1 Al and 2 Ti"}}, "at_the_top": {"bonds_to_the_slab_Å": {"C1–Al(s)": [2.07], "C4–Al(s)": [2.44], "H6–Al(s)": [2.02]}, "own_bonds_Å": {"C1–H2": 1.09, "C1–H3": 1.09, "C1–C4": 1.44, "C4–H5": 1.09, "C4–H7": 1.09}, "bader_charge_e": -0.89, "bader_charges_e": {"C1": -0.51, "H2": 0.03, "H3": 0.03, "C4": -0.11, "H5": 0.04, "H6": -0.42, "H7": 0.04}, "work_function_eV": {"clean": 4.29, "with_it": 4.08}, "largest_move_of_a_slab_atom_Å": 0.58, "wavenumbers_cm-1": "918i 97 117 152 284 432 505 692 819 843 963 1081 1115 1203 1219 1387 1425 2995 3013 3077 3097", "structure_Å": "C1 0.00 0.00 2.39; H2 -0.39 0.92 2.84; H3 -0.39 -0.92 2.83; C4 1.38 0.01 1.99; H5 1.97 -0.91 2.10; H6 1.57 0.01 0.50; H7 1.96 0.93 2.10; Al(s) -0.45 0.01 0.37"}}, "run_times": ["a search for a fragment's poses with the learned potential PET-MAD (91 atoms): 267 s on 16 vCPUs (Intel Xeon).", "a search for a step's saddles with the learned potential PET-MAD (91 atoms): 1,289 s on 16 vCPUs (AMD EPYC).", "rev-vdW-DF2 search for a saddle and its ends in our DFT code, with the learned potential PET-MAD choosing the steps (91 atoms): 613 s on 16 vCPUs (AMD EPYC).", "rev-vdW-DF2 relaxation of a slab in our DFT code (84 atoms): 24 s on 16 vCPUs (AMD EPYC).", "rev-vdW-DF2 single point on a slab in our DFT code, with a search for lower electronic states, 3 runs (84 to 91 atoms): 22 to 274 s each on 16 vCPUs (AMD EPYC).", "r²SCAN+rVV10 single point on a slab in our DFT code, with a search for lower electronic states, 2 runs (84 to 91 atoms): 85 to 754 s each on 16 vCPUs (AMD EPYC, Intel Xeon).", "optB88-vdW single point on a slab in our DFT code, with a search for lower electronic states, 2 runs (84 to 91 atoms): 35 to 186 s each on 16 vCPUs (AMD EPYC, Intel Xeon).", "RPBE single point on a slab in our DFT code, with a search for lower electronic states, 2 runs (84 to 91 atoms): 26 to 37 s each on 16 vCPUs (AMD EPYC).", "searches for saddles and their ends with a learned potential, and not DFT (91 atoms): 6 s on one shared H100.", "rev-vdW-DF2 force constants of an adsorbate by finite differences in our DFT code, 2 runs (91 atoms): 364 to 426 s each on 16 vCPUs (AMD EPYC, Intel Xeon)."]}